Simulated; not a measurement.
{"reaction": "AlMe2(SiCl3) → AlMe2 + SiCl3", "what": "Loss of SiCl3 from dimethyl(trichlorosilyl)aluminium as a radical, in the gas", "ligands": {"Me": "methyl", "SiCl3": "trichlorosilyl"}, "about": "Each species is calculated as one uncharged molecule in vacuum, in its lowest form found, whatever its form in a real solid, liquid or vapour. Molecules are chosen to fill series, and some have never been made.", "series": ["Loss of SiCl3 from MMe2(SiCl3) as a radical, in the gas", "Loss of X from AlMe2X as a radical, in the gas"], "method": {"program": "The DFT code, in Gaussian basis sets, with all electrons and scalar relativity (X2C).", "structures": "Shapes, conformers and spins were searched with the learned potential OrbMol-v2. The lowest few of each spin were then relaxed in PBE0-D3(BJ), which also gave the harmonic vibrations. That used x2c-TZVPPall on C and H, and the energies' basis on other atoms.", "energies": "Single points on those structures, each with a search for lower electronic states, in x2c-TZVPPall (quadruple zeta from K on) with added diffuse functions, and with no counterpoise correction. Open shells are unrestricted, and so is a singlet where that lowers it. Each species has the spin that is lowest in ωB97M-V, which is the main method. ωB97M(2) is a double hybrid.", "CCSD(T)": "On restricted Hartree–Fock orbitals, in x2c-TZVPPall, plus MP2's change on going to x2c-QZVPPall with added diffuse functions. Hf to Hg instead have cc-pwCVTZ-PP and cc-pwCVQZ-PP, with core potentials. The valence is correlated, with any shells just under it, and the rest is frozen. It isn't extrapolated to a complete basis.", "thermal_terms": "An ideal gas at 1 bar, of rigid rotors with PBE0-D3(BJ)'s unscaled harmonic vibrations. The entropy of modes under about 100 cm⁻¹ is damped by Grimme's formula. Only one conformer counts, so entropies and free energies of floppy molecules are rough. All the methods share these terms, and the spin–orbit shift.", "charges_and_bond_orders": "Intrinsic charges and spin populations come from the DFT code's own form of intrinsic atomic orbitals, and bond orders are Wiberg–Mayer indices in similar orbitals.", "spin_orbit_coupling": "Only degenerate radicals' first-order lowering is counted, from their PBE0 orbitals, or for a free atom from the DFT code's built-in PBE atom."}, "check_against_measurements": "This reaction counts as unchecked, as the check had too few cases like it. On 36 measured main-group bond enthalpies (nearly all to H, halogens or alkyls, and none of them to Ga or In), ωB97M-V is off by a mean of 10 kJ/mol (3.1%), and passes the marks that were set beforehand.", "check_of_the_search": "Of 139 random reactions that were searched again, with 2.5 times the effort and other random starts, 0 of 263 species and 2 of 32 saddles came out over 4 kJ/mol lower. The largest fall in a barrier was 41 kJ/mol (13%). The reaction enthalpies moved by a mean of 0.1 kJ/mol (0.04%). That leaves out 1 whose repeat hadn't ended.", "products_less_reactants": {"enthalpy_at_298_K_kJ_per_mol": {"ωB97M-V": 316.7, "PBE0-D3(BJ)": 296.5, "r²SCAN-D4": 282.7, "ωB97M(2)": 311.9, "CCSD(T)": 311.0}, "agreement": "The 5 values agree on its sign. They span 34 kJ/mol, or 11% of ωB97M-V's.", "its_parts_kJ_per_mol": {"ωB97M-V electronic energy": 324.3, "spin–orbit shift": 0.0, "PBE0-D3(BJ) zero-point energy": -6.4, "heating to 298 K": -1.2}, "PBE0-D3(BJ)_entropy_at_298_K_J_per_mol_K": 161, "ωB97M-V_Gibbs_energy_at_1_bar_kJ_per_mol": {"298 K": 269, "500 K": 233, "700 K": 198}, "D3(BJ)_dispersion's_part_of_PBE0's_value_kJ_per_mol": 10.3}, "the_broken_bond_in_PBE0-D3(BJ)": {"ligand": "SiCl3", "distances_Å": {"Al–Si": 2.465}, "bond_order": 0.83, "relaxed_force_constant_N_per_m": 128, "ligand's_intrinsic_charge_e": -0.21, "ligand's_Bader_charge_e": -0.74, "electronic_energy_to_part_the_unrelaxed_fragments_kJ_per_mol": 310, "their_relaxation_afterwards_kJ_per_mol": {"the rest": -3, "the ligand": -4}}, "ceilings_on_the_rate": {"method": "A rough ceiling, as no path was searched: the equilibrium constant, times the rate at which the two products would rejoin if every collision of hard spheres 5 Å across did so, and at most kT/h. A barrier to rejoining, a change of spin or the need to line up makes the real rate lower, perhaps by powers of ten. It's the forward rate alone, in the high-pressure limit, so a small molecule at a reactor's pressure can be far slower, and a surface far faster. The rates aren't checked against measurements, and an error of 10 kJ/mol changes one 8-fold at 300 °C. The methods share their entropies, whose error can be tenfold too, and isn't in the spread.", "200 °C": {"log10_of_the_rate_per_s": {"ωB97M-V": -16.5, "PBE0-D3(BJ)": -14.3, "r²SCAN-D4": -12.7, "ωB97M(2)": -16.0, "CCSD(T)": -15.9}, "spread_across_methods_in_powers_of_ten": 3.8, "in_ωB97M-V": {"set_by": "the products' parting", "ΔH_kJ_per_mol": 314, "log10_of_the_prefactor_of_exp(−ΔH/RT)_per_s": 18.2}}, "300 °C": {"log10_of_the_rate_per_s": {"ωB97M-V": -10.3, "PBE0-D3(BJ)": -8.5, "r²SCAN-D4": -7.2, "ωB97M(2)": -9.9, "CCSD(T)": -9.8}, "spread_across_methods_in_powers_of_ten": 3.1, "in_ωB97M-V": {"set_by": "the products' parting", "ΔH_kJ_per_mol": 313, "log10_of_the_prefactor_of_exp(−ΔH/RT)_per_s": 18.2}}, "400 °C": {"log10_of_the_rate_per_s": {"ωB97M-V": -6.0, "PBE0-D3(BJ)": -4.5, "r²SCAN-D4": -3.4, "ωB97M(2)": -5.7, "CCSD(T)": -5.6}, "spread_across_methods_in_powers_of_ten": 2.6, "in_ωB97M-V": {"set_by": "the products' parting", "ΔH_kJ_per_mol": 312, "log10_of_the_prefactor_of_exp(−ΔH/RT)_per_s": 18.1}}}, "species": [{"species": "AlMe2(SiCl3)", "name": "dimethyl(trichlorosilyl)aluminium", "formula": "C2H6AlCl3Si", "spin": "singlet", "starts_relaxed": {"by the learned potential": 16, "by DFT, until clearly higher": 1}, "in_PBE0-D3(BJ)": {"bonds_to_the_centre": [{"ligand": "Me", "count": 2, "distances_Å": {"Al–C": 1.945}, "bond_order": 0.86, "relaxed_force_constant_N_per_m": 233, "ligand's_intrinsic_charge_e": -0.35}, {"ligand": "SiCl3", "count": 1, "distances_Å": {"Al–Si": 2.465}, "bond_order": 0.83, "relaxed_force_constant_N_per_m": 128, "ligand's_intrinsic_charge_e": -0.21}], "angles_degrees": {"C–Al–C": [125], "C–Al–Si": [117, 118]}, "centre's_charge_e": {"intrinsic": 0.92, "Bader": 2.21}, "dipole_moment_D": 3.36, "highest_filled_level_eV": -7.56, "orbital_gap_eV": 5.64, "zero_point_energy_kJ_per_mol": 202.0, "entropy_at_298_K_J_per_mol_K": 471, "strongest_harmonic_infrared_bands_[cm⁻¹,km/mol]": [[520, 95], [548, 138], [557, 128], [718, 73], [749, 151]], "atoms_Å": "Al 0.000 0.000 0.000; C 1.226 0.514 -1.420; H 1.122 -0.111 -2.309; H 2.268 0.486 -1.093; H 1.016 1.544 -1.730; C 0.248 0.384 1.892; H 0.106 1.454 2.075; H -0.455 -0.153 2.531; H 1.264 0.142 2.216; Cl -3.723 -0.542 0.367; Si -2.052 -1.207 -0.641; Cl -2.495 -1.097 -2.651; Cl -1.854 -3.215 -0.191"}}, {"species": "AlMe2", "name": "dimethylaluminium", "formula": "C2H6Al", "spin": "doublet", "⟨S²⟩_in_ωB97M-V": 0.751, "starts_relaxed": {"by the learned potential": 16, "by DFT, until clearly higher": 1}, "in_PBE0-D3(BJ)": {"bonds_to_the_centre": [{"ligand": "Me", "count": 2, "distances_Å": {"Al–C": 1.969}, "bond_order": 0.87, "relaxed_force_constant_N_per_m": 207, "ligand's_intrinsic_charge_e": -0.38}], "angles_degrees": {"C–Al–C": [118]}, "centre's_charge_e": {"intrinsic": 0.76, "Bader": 1.49}, "centre's_intrinsic_spin_population": 0.82, "dipole_moment_D": 0.43, "highest_filled_level_eV": -4.98, "orbital_gap_eV": 3.22, "zero_point_energy_kJ_per_mol": 182.5, "entropy_at_298_K_J_per_mol_K": 312, "strongest_harmonic_infrared_bands_[cm⁻¹,km/mol]": [[672, 60], [738, 74], [1185, 15], [3021, 20], [3096, 20]], "atoms_Å": "Al 0.000 0.000 0.000; C 1.318 0.238 1.444; H 0.907 0.658 2.362; H 1.767 -0.732 1.685; H 2.128 0.891 1.100; C 0.656 -0.666 -1.733; H 1.182 -1.616 -1.586; H -0.125 -0.820 -2.479; H 1.383 0.043 -2.143"}}, {"species": "SiCl3", "name": "trichlorosilyl radical", "formula": "Cl3Si", "smiles": "Cl[Si](Cl)Cl", "spin": "doublet", "⟨S²⟩_in_ωB97M-V": 0.752}], "run_times": ["search over shapes, conformers and spins, with the learned potential OrbMol-v2, 3 runs (4 to 13 atoms): 11 to 45 s each on 4 vCPUs (AMD EPYC).", "PBE0-D3(BJ) relaxations and vibrations, in the DFT code (13 atoms): 134 s on 8 vCPUs (AMD EPYC).", "single points in four functionals, with PBE0's charges and bond orders, in the DFT code (13 atoms): 51 s on 8 vCPUs (AMD EPYC).", "PBE0-D3(BJ) relaxations and vibrations, in the DFT code, 2 runs (4 to 9 atoms): 30 to 72 s each on 4 vCPUs (AMD EPYC).", "single points in four functionals, with PBE0's charges and bond orders, in the DFT code, 2 runs (4 to 9 atoms): 17 to 47 s each on 4 vCPUs (AMD EPYC).", "CCSD(T) in a triple-zeta basis, and MP2 in a quadruple-zeta one, in the DFT code (13 atoms): 105 s on 16 vCPUs (AMD EPYC).", "CCSD(T) in a triple-zeta basis, and MP2 in a quadruple-zeta one, in the DFT code, 2 runs (4 to 9 atoms): 16 to 18 s each on 8 vCPUs (AMD EPYC).", "PBE0-D3(BJ) single points of the two unrelaxed fragments, in the DFT code (9 atoms): 9 s on 4 vCPUs (AMD EPYC)."]}